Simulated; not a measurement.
{"formula": "SrZrO3", "space_group": "Pm-3m", "property": "surface energy and band edges", "of": {"face": "(1 0 0)", "termination": "half a plane of SrO, with ZrO2 at 2.07 Å beneath it as cut"}, "method": {"name": "r²SCAN on a slab", "program": "dft"}, "notes": ["The cut leaves half of one plane on each side, and a face that ends in a whole plane can have very different values.", "The cut breaks 34.9 Sr–O (2.93 Å) and 5.8 Zr–O (2.07 Å) bonds per nm², for the two new faces together.", "The slab is bare and stoichiometric. A learned potential (PET-OMat) chose its cut and starting positions, from which r²SCAN relaxed it, with its middle held.", "The remaining notes are on the crystal's structure and ground state.", "The gap in r²SCAN is typically 20 to 30% too narrow, by our tests."], "caution": "Some of these results are doubtful; see the notes after them.", "values": {"surface_energy_J_per_m2": null, "ionisation_energy_eV": null, "electron_affinity_eV": null}, "structure": {"cell": {"a": 4.147}, "sites": [["Sr", "1a", 0, 0, 0], ["Zr", "1b", 0.5, 0.5, 0.5], ["O", "3c", 0, 0.5, 0.5]], "relaxed_in": "r²SCAN", "starting_structure": "a calculated one from the Materials Project", "slab": {"atoms": 60, "thickness_A": 24.9, "surface_cell": {"a": 4.15, "b": 8.29, "gamma": 90.0}}}, "ground_state": {"method": "r²SCAN", "program": "dft", "energy_above_hull_meV_per_atom": 51, "magnetic_order": "none"}, "notes_on_the_results": {"notes": ["More than 3.5 Å below the face, neighbouring atoms move 0.6 Å against each other as the slab relaxes, so it may no longer be a piece of this crystal. So its figures are unreliable, and none is given as a value.", "The remaining notes are on the crystal's structure and ground state.", "The crystal lies 51 meV per atom above another structure of this formula, a measured one (COD 1528398) in space group Pnma."], "on_the_method": {"known_error": "None applies, since it gives no value."}}, "run_times": {"this_property": ["The learned potential PET-OMat, first guess at the structure, which DFT may not use (5 atoms): 10 s on 4 vCPUs (AMD EPYC).", "The learned potential PET-OMat, screening and relaxations of candidate slabs, 3 runs (at most 128 atoms): from 1.7 min (1 face) to 2.9 min (7 faces) on 16 vCPUs, summing to 6.6 min.", "r²SCAN single point, 15 runs: from 6 s (5 atoms, 150 k-points) to 66 s (35 atoms, 20 k-points, cell with vacuum) on 4 vCPUs (AMD EPYC), summing to 6.0 min.", "r²SCAN single point, 9 runs (cell with vacuum): from 16 s (30 atoms, 15 k-points) to 57 s (90 atoms, 9 k-points) on 16 vCPUs (AMD EPYC), summing to 4.3 min.", "r²SCAN relaxation in a fixed cell (20 atoms, 16 k-points, cell with vacuum, 6 steps): 23 s on 4 vCPUs (AMD EPYC).", "r²SCAN relaxation in a fixed cell, 11 runs (cell with vacuum): from 14 s (30 atoms, 16 k-points, 6 steps) to 1.7 min (90 atoms, 4 k-points, 9 steps) on 16 vCPUs (AMD EPYC), summing to 7.3 min.", "r²SCAN single point with band energies, 6 runs (cell with vacuum): from 18 s (30 atoms, 25 k-points, bands at 23 k-points) to 2.0 min (90 atoms, 9 k-points, bands at 14 k-points) on 16 vCPUs (AMD EPYC), summing to 6.3 min.", "r²SCAN single point with band energies (5 atoms, 5×5×5 k-mesh, bands at 1 k-point): 4 s on 4 vCPUs (AMD EPYC).", "HSE06 single point with band energies (5 atoms, 5×5×5 k-mesh, bands at 1 k-point): 8 s on 16 vCPUs (AMD EPYC).", "HSE06 single point, 4 runs (cell with vacuum): from 33 s (20 atoms, 9 k-points) to 93 min (60 atoms, 4 k-points) on 16 vCPUs (AMD EPYC), summing to 99 min.", "Together these used 33 vCPU-hours.", "These runs were for 6 cuts of its faces together."]}}